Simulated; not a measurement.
{"formula": "PbSe", "space_group": "Fm-3m", "property": "the gap and the moments in a hybrid functional", "method": {"name": "a hybrid functional, starting from the crystal as relaxed in r²SCAN+rVV10", "program": "dft", "settings": {"hybrid": "r2SCANh"}, "run_in": "r²SCANh", "as_run": ["The DFT code calculated the crystal as relaxed in r²SCAN+rVV10, with no atom moved, in r²SCANh, which has 10% exact exchange at every range, with the rest of exchange and correlation from r²SCAN."], "in_general": "Bands and any moments are made self-consistent in the hybrid from the ground state's magnetic order, with atoms held and without spin–orbit coupling. The less a crystal screens, the more exact exchange it needs. In our tests against 125 nonmagnetic solids' measured gaps, HSE06 was mostly nearer where PBE0 gave under 5 eV, which averaged 0.5 too wide. PBE0 was nearer above. Beyond 6.5 eV both fell short. The DFT code gives the levels and the moments, and our own scripts find the band edges among them.", "caveats": ["Spin–orbit coupling, which is left out, may narrow or close this gap. In our tests on 186 insulators with lead, pooled over methods from PBE and r²SCAN to hybrids and G₀W₀, it took 0.3 eV off the gap in the median, and up to 1.4."]}, "notes": ["The DFT code calculated the crystal as relaxed in r²SCAN+rVV10, with no atom moved, in r²SCANh, which has 10% exact exchange at every range, with the rest of exchange and correlation from r²SCAN."], "values": {"band_gap_by_r²SCANh_in_eV": 0.95}, "structure": {"cell": {"a": 6.14}, "sites": [["Pb", "4a", 0, 0, 0], ["Se", "4b", 0.5, 0.5, 0.5]], "relaxed_in": "r²SCAN+rVV10", "starting_structure": "a measured one from the Crystallography Open Database"}, "notes_on_the_results": {"notes": ["Band gap (r²SCANh): 0.95 eV, direct, at L. Spin–orbit coupling, which is left out, may narrow or close this gap. In our tests on 186 insulators with lead, pooled over methods from PBE and r²SCAN to hybrids and G₀W₀, it took 0.3 eV off the gap in the median, and up to 1.4. r²SCAN+rVV10's own gap is 0.57 eV, and direct."]}, "run_times": {"this_calculation": ["r²SCANh single point (2 atoms, 6×6×6 k-mesh): 4 s on 16 vCPUs (Intel Xeon)."]}}